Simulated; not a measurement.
{"formula": "MnRh", "space_group": "Pm-3m", "property": "Bader charges", "method": {"name": "r²SCAN, with Bader's analysis of the density", "program": "our DFT code", "known_error": "In our tests on over 100 crystals, our DFT code's and VASP's mean charges of an element differed by 0.01 e in the median, and by about 0.3 e at most, in perchlorates, where our DFT code's match a calculation with all the electrons."}, "notes": ["Sites are numbered by element in the order of the structure's list, and are given only where an element's atoms differ by 0.05 e or more.", "A range is over the atoms of one site, which the magnetic order or its distortion makes unlike.", "A Bader charge is not an oxidation state: in a salt it's usually smaller, and in an alloy it also counts how the atoms share the space.", "Our own script averages the atoms' charges, and gives any maximum of the density on a bond between two like atoms of a non-metal or metalloid to those atoms.", "Electrons between the atoms, as in an electride, count as an atom's unless the density has a maximum there.", "The remaining notes are on the crystal's structure and ground state.", "r²SCAN can give a metal moments that are too large, or that the real one lacks, and can choose the wrong order.", "r²SCAN's large moments on Mn made several metals' volumes over 5% too large in our tests."], "caution": "The crystal's structure or ground state is in some doubt; see the notes after the results.", "structure": {"cell": {"a": 3.034}, "sites": [["Mn", "1a", 0, 0, 0], ["Rh", "1b", 0.5, 0.5, 0.5]], "relaxed_in": "r²SCAN", "starting_structure": "a measured one from the Crystallography Open Database"}, "values": {"mean_charges_e": {"Mn": 0.82, "Rh": -0.82}, "charges_of_unlike_sites_e": {"Rh": {"from": -0.85, "to": -0.79}}, "mean_basin_volumes_Å3": {"Mn": 10.4, "Rh": 17.5}}, "ground_state": {"method": "r²SCAN", "program": "our DFT code", "energy_above_hull_meV_per_atom": 0, "magnetic_order": "antiferromagnetic", "kind_of_order_is_decided_in_this_method": false}, "notes_on_the_results": {"notes": ["The remaining notes are on the crystal's structure and ground state.", "The magnetic order is undecided, since the lowest states are too close to rank with confidence."]}, "run_times": {"this_property": ["Our DFT code, r²SCAN single point with Bader charges (8 atoms, 2,048 k-points, spin-polarised): 17 s on 16 vCPUs (AMD EPYC)."]}}